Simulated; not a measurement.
{"formula": "Rb2Se2", "space_group": "P-62m", "property": "surface energy and band edges", "of": {"face": "(1 0 -1 0)", "termination": "Rb, with 2 Se at 0.15 Å, Rb at 0.31 Å and Rb2Se2 at 2.83 Å beneath it as cut"}, "method": {"name": "r²SCAN+rVV10 on a slab, with HSE06 for the band edges that are marked so", "program": "dft", "known_error": "In our tests on ten faces, ionisation energies were on average 0.4 eV off in HSE06 and 0.8 in r²SCAN, and up to 1.1 and 1.7 too low (MgO), and seven faces' affinities 0.3 and 0.4 eV off on average, and up to 0.9 and 1.2; the surface energy is untested."}, "notes": ["The band edges are the crystal's own, and leave out the face's states in the gap.", "The cut breaks 14.0 Rb–Se (3.41 to 3.54 Å) bonds per nm², for the two new faces together.", "The slab is bare and stoichiometric. A learned potential (PET-OMat) chose its cut and starting positions, from which r²SCAN+rVV10 relaxed it, with its middle held. A reconstruction may have been missed.", "The remaining notes are on the crystal's structure and ground state.", "A real form can lie above another if it is made at high pressure or temperature. DFT can also misrank two forms, as r²SCAN puts rutile above anatase, and hcp Co above bcc.", "The gap in r²SCAN+rVV10 is typically 20 to 30% too narrow, by our tests."], "structure": {"cell": {"a": 9.272, "c": 6.145}, "sites": [["Rb", "3f", 0.3134, 0, 0], ["Rb", "3g", 0.6479, 0, 0.5], ["Se", "2e", 0, 0, 0.3045], ["Se", "4h", "1/3", "2/3", 0.1969]], "relaxed_in": "r²SCAN+rVV10", "starting_structure": "a calculated one from the Materials Project", "slab": {"atoms": 36, "thickness_A": 24.1, "surface_cell": {"a": 6.15, "b": 9.27, "gamma": 90.0}}}, "values": {"surface_energy_J_per_m2": 0.38, "ionisation_energy_eV": 3.77, "electron_affinity_eV": 2.58, "ionisation_energy_hse06_eV": 4.15, "electron_affinity_hse06_eV": 2.28, "gap_at_face_eV": 0.61, "filled_surface_states_above_valence_top_eV": 0.58, "tensile_surface_stress_averaged_over_directions_N_per_m": -0.1, "outer_atoms_move_out_from_slab_middle_A": {"Rb": -0.08}}, "ground_state": {"method": "r²SCAN+rVV10", "program": "dft", "energy_above_hull_meV_per_atom": 14, "magnetic_order": "none"}, "notes_on_the_results": {"notes": ["The remaining notes are on the crystal's structure and ground state.", "The crystal lies 14 meV per atom above another structure of this formula, one built by analogy with a form of RbTe, in space group Pbam."]}, "run_times": {"this_property": ["The learned potential PET-OMat, first guess at the structure, which DFT may not use (12 atoms): 11 s on 4 vCPUs (AMD EPYC).", "The learned potential PET-OMat, screening and relaxations of candidate slabs, 3 runs (at most 128 atoms): from 49 s (1 face) to 4.3 min (11 faces) on 16 vCPUs, summing to 6.8 min.", "r²SCAN+rVV10 single point, 18 runs: from 14 s (12 atoms, 396 k-points) to 6.2 min (120 atoms, 20 k-points, cell with vacuum) on 16 vCPUs (AMD EPYC), summing to 24 min.", "r²SCAN+rVV10 single point, 6 runs: from 16 s (12 atoms, 36 k-points) to 25 s (36 atoms, 2 k-points, cell with vacuum) on 4 vCPUs (AMD EPYC), summing to 1.9 min.", "r²SCAN+rVV10 relaxation in a fixed cell, 6 runs (cell with vacuum): from 22 s (24 atoms, 6 k-points, 5 steps) to 6.9 min (72 atoms, 6 k-points, 16 steps) on 16 vCPUs, summing to 11 min.", "r²SCAN+rVV10 single point with band energies, 3 runs (bands at 14 k-points, cell with vacuum): from 68 s (36 atoms, 12 k-points) to 3.4 min (72 atoms, 8 k-points) on 16 vCPUs (AMD EPYC), summing to 6.0 min.", "r²SCAN+rVV10 single point with band energies, 2 runs (12 atoms, bands at 1 k-point): 13 s (45 k-points) and 16 s (36 k-points) on 4 vCPUs (AMD EPYC).", "HSE06 single point with band energies (12 atoms, 45 k-points, bands at 1 k-point): 24 s on 16 vCPUs (AMD EPYC).", "HSE06 single point, 2 runs (cell with vacuum): 32 s (24 atoms, 4 k-points) and 36 s (36 atoms, 2 k-points) on 16 vCPUs (AMD EPYC).", "Together these used 13 vCPU-hours.", "These runs were for 6 cuts of its faces together."]}}